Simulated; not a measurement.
{"formula": "Bi2ZnFeO6", "space_group": "R3", "property": "dielectric response", "method": {"name": "PBEsol+U (U = 3.5 eV on Fe) perturbation theory, at 0 K", "program": "dft", "known_error": "In our tests of PBEsol on magnetic insulators, nearly all with a U, the electronic permittivity was typically 17% above the measured one (17 crystals, whose mean errors ran from 5 to 40%), and the static one typically 15% off, mostly too high, and at worst by about 43% (19, many measured at room temperature)."}, "notes": ["The values leave out spin–orbit coupling.", "The remaining notes are on the crystal's structure and ground state.", "In our tests on oxides, the gap in r²SCAN with a U missed measured ones by 0.5 eV on average, and was about as often too wide as too narrow.", "r²SCAN+U can choose the wrong magnetic order, or give one to a crystal that really has none."], "caution": "The crystal's structure or ground state is in some doubt; see the notes after the results.", "values": {"static_permittivity": null, "electronic_permittivity": null, "ionic_permittivity": null, "refractive_index": null, "principal_refractive_indices": null, "birefringence": null, "reflectance_below_the_gap": null, "electronic_polarisability_Å3_per_formula_unit": null, "static_permittivity_tensor": null, "electronic_permittivity_tensor": null, "born_charges_e": null, "infrared_active_frequencies_cm-1": null, "permittivity_that_each_adds": null, "other_optical_frequencies_cm-1": null, "highest_polar_longitudinal_frequency_cm-1": null}, "structure": {"cell": {"a": 5.564, "c": 14.193}, "sites": [["Bi", "3a", 0, 0, 0], ["Bi", "3a", 0, 0, 0.4926], ["Zn", "3a", 0, 0, 0.2193], ["Fe", "3a", 0, 0, 0.7141], ["O", "9b", 0.0723, 0.7097, 0.2794], ["O", "9b", 0.0902, 0.3484, 0.7766]], "relaxed_in": "r²SCAN+U (U = 2.5 eV on Fe)", "starting_structure": "a calculated one from the Alexandria database"}, "ground_state": {"method": "r²SCAN+U", "program": "dft", "energy_above_hull_meV_per_atom": 88, "magnetic_order": "antiferromagnetic", "kind_of_order_is_decided_in_this_method": false}, "notes_on_the_results": {"notes": ["No permittivity is given. In r²SCAN+U the gap is under 0.3 eV, so the crystal was relaxed again in PBEsol+U, with a U of 3.5 eV on Fe. These results are for that crystal, and the structure that is given is the one from which it began. The new cell is 1.1% smaller. In PBEsol+U the crystal has no gap, so it screens a steady field completely.", "The remaining notes are on the crystal's structure and ground state.", "The magnetic order is undecided, since the states that were compared may fill their orbitals differently.", "In its magnetic order, a distortion strains the crystal by up to 0.5% and shifts atoms by up to 0.02 Å, which is averaged out in the structure that is given."]}, "run_times": {"this_property": ["PBEsol+U single point, 4 runs (20 atoms, spin-polarised): from 13 s to 26 s (both of those: 24 k-points, light settings) on 4 vCPUs (Intel Xeon), summing to 75 s.", "PBEsol+U single point (20 atoms, 405 k-points, spin-polarised): 48 s on 16 vCPUs (AMD EPYC).", "PBEsol+U search for the lowest filling of the orbitals, 2 runs (20 atoms, 12 k-points, spin-polarised, light settings): 43 to 44 s each on 4 vCPUs (Intel Xeon).", "PBEsol+U relaxation (20 atoms, 168 k-points, spin-polarised, 7 steps): 76 s on 16 vCPUs (Intel Xeon).", "PBEsol+U single point with band energies (20 atoms, 405 k-points, bands at 436 k-points, spin-polarised): 2.4 min on 16 vCPUs (Intel Xeon).", "Together these used 83 vCPU-minutes."]}}